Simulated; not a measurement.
{"material": "amorphous Al₅₅Si₄₅ oxide", "family": "silicate glasses and oxynitrides", "design": {"base": "Al", "second": "Si", "second_percent": 45, "third": null, "third_percent": 0, "fourth": null, "fourth_percent": 0, "nitrogen": 0}, "nominal_atomic_percent": {"Al": 20.18, "O": 63.3, "Si": 16.51}, "method": "One cell of this glass, which learned potentials quenched from the melt and DFT then relaxed. One cell's values scatter about the glass's. Springs kept the hot anions from pairing. So fast a quench leaves more disorder than a real glass has, and the composition may really crystallise or unmix. VASP then calculated the cells in r²SCAN+rVV10 at one k-point, without spin. A cell counts as relaxed if no force is over 0.15 eV/Å. A learned potential proposes how the ions follow a strain or a field, and directions in which it slides are pinned. That can leave one cell's modulus a fifth too high. The moduli are Voigt's averages, an upper bound. Neighbours are counted within 1.32 times the cation's usual distance to its three nearest anions, and their means are over the cations. The mean bond length averages each kind of bond's median. The formation energy is from the elements' crystals and molecules, whose runs had their own cutoff and k-meshes, with no correction. The electrons' responses are plain r²SCAN's. The spectrum is of independent electrons on a finer mesh, with the empty bands raised by HSE06's shift. Tauc's line is fitted where α is 30,000 to 200,000 per cm, and no gap is given where it ends well below the cells' lowest transitions. The index is at 633 nm, from ε∞ in a finite field, with that spectrum's dispersion.", "check_against_measurements": {"summary": "Against measurements on dense films and bulk glasses of oxides and oxynitrides, this method's mean error, and its root-mean-square error in a change, were: density 1% low and 5% (45 cases); Young's modulus 18% low and 21% (29 cases); index 1% high and 3% (34 cases); dielectric constant κ 3% low and 37% (76 cases); Tauc gap 13% low and 23% (31 cases, and 1 with no value). Over amorphous materials of all sorts, they were 1% high and 2% for 50 bond lengths, and 1% high and 13% for 53 coordination numbers. No formation energy or thermal conductivity was compared.", "properties": {"density": {"bar": "met", "least_change_taken_as_resolved": "12%"}, "Young's modulus": {"bar": "missed, with an error in a change of 21% (23% among films), against a bar of 11% and 64% for predicting no change", "least_change_taken_as_resolved": "26%"}, "refractive index": {"bar": "missed, with an error in a change of 4.1% among films, against a bar of 3.5% and 19% for predicting no change", "least_change_taken_as_resolved": "7%"}, "dielectric constant κ": {"bar": "missed, with an error in a change of 37% (45% among films), against a bar of 15% and 90% for predicting no change", "least_change_taken_as_resolved": "45%"}, "Tauc gap": {"bar": "missed, with an error in a change of 23%, against a bar of 9% and 39% for predicting no change", "least_change_taken_as_resolved": "26%"}, "mean bond length": {"bar": "missed, with an error in a change of 2.7% among films, against a bar of 2% and 22% for predicting no change", "least_change_taken_as_resolved": "4%"}, "mean coordination number": {"bar": "missed, with an error in a change of 13% (15% among films), against a bar of 10% and 69% for predicting no change", "least_change_taken_as_resolved": "17%"}}}, "atoms_in_the_cell": {"Al": 20, "O": 64, "Si": 17}, "density_g_per_cm3": 2.738, "youngs_modulus_gpa": 97.047, "mean_coordination": 4.27, "mean_bond_length_angstrom": 1.731, "formation_energy_ev_per_atom": -3.035, "static_dielectric_constant": 6.021, "refractive_index": 1.585, "tauc_gap_ev": 6.082, "bulk_modulus_gpa": 61.504, "shear_modulus_gpa": 39.226, "electronic_dielectric_constant": 2.481, "hse06_gap_between_levels_at_gamma_ev": 5.134, "failures": [], "structure_from_the_learned_potential": {"cubic_cell_side_angstrom": 10.752, "positions_angstrom": {"Al": [[1.437, 7.077, 7.8], [8.686, 1.459, 9.378], [2.002, 7.076, 2.027], [9.353, 8.234, 2.087], [8.684, 8.795, 5.798], [4.429, 10.31, 7.098], [3.606, 6.503, 10.027], [8.748, 1.482, 6.138], [2.792, 9.361, 9.375], [1.962, 10.393, 2.474], [9.018, 4.773, 10.132], [4.868, 5.337, 4.786], [3.343, 3.591, 6.21], [6.859, 6.585, 9.822], [0.171, 1.651, 0.973], [0.972, 4.813, 0.01], [0.711, 7.46, 4.56], [2.658, 2.384, 0.999], [10.14, 5.621, 2.512], [8.939, 7.604, 8.365]], "O": [[5.116, 3.692, 5.675], [2.458, 7.48, 3.947], [8.408, 6.042, 9.029], [1.277, 6.795, 0.259], [10.318, 1.656, 2.582], [2.647, 8.872, 1.87], [1.1, 3.178, 0.658], [3.695, 6.924, 1.063], [4.134, 9.26, 10.478], [4.822, 0.798, 5.758], [10.084, 5.248, 0.729], [0.813, 2.938, 6.921], [2.732, 7.567, 8.861], [1.285, 5.419, 7.425], [9.774, 8.26, 0.41], [5.985, 5.982, 3.644], [9.816, 2.399, 5.051], [10.428, 8.784, 5.149], [2.69, 2.166, 5.581], [6.397, 0.508, 1.747], [8.098, 9.373, 2.415], [8.983, 10.626, 5.179], [3.932, 9.287, 5.526], [9.193, 1.593, 7.753], [1.273, 9.382, 10.228], [5.92, 10.059, 3.955], [7.418, 0.235, 9.411], [3.558, 3.698, 7.886], [7.248, 5.274, 0.265], [10.727, 7.615, 8.794], [1.089, 3.27, 4.106], [5.214, 6.551, 9.51], [3.16, 4.723, 4.619], [0.785, 0.603, 5.314], [5.425, 3.861, 9.705], [1.804, 0.867, 1.28], [2.845, 4.866, 10.098], [8.468, 9.256, 7.532], [9.869, 1.148, 10.543], [7.546, 7.987, 4.745], [5.526, 8.72, 1.851], [3.219, 3.269, 2.383], [9.464, 4.171, 3.057], [8.033, 3.181, 10.004], [7.919, 2.139, 3.243], [3.312, 0.093, 3.48], [8.552, 6.693, 2.716], [3.053, 10.357, 8.032], [7.452, 8.249, 9.428], [6.245, 3.047, 1.337], [9.563, 4.557, 6.929], [7.111, 1.98, 5.946], [0.192, 7.394, 2.705], [7.997, 5.425, 5.034], [4.355, 6.696, 5.782], [5.879, 9.666, 7.685], [3.491, 2.302, 10.259], [5.469, 2.068, 3.687], [1.826, 7.756, 6.214], [9.171, 7.128, 6.655], [1.54, 5.324, 2.493], [0.373, 9.993, 3.123], [10.583, 5.976, 4.826], [10.658, 4.305, 9.276]], "Si": [[9.346, 5.709, 5.85], [3.247, 7.751, 5.38], [4.473, 10.506, 4.464], [2.259, 4.091, 3.359], [9.45, 2.656, 3.449], [5.731, 2.208, 5.277], [0.219, 4.231, 7.657], [6.577, 9.816, 2.465], [4.105, 8.533, 1.128], [1.048, 2.239, 5.431], [0.39, 8.074, 10.372], [6.552, 1.947, 2.462], [7.458, 6.563, 3.981], [3.83, 3.622, 9.441], [6.652, 3.777, 10.726], [10.524, 10.354, 4.584], [7.2, 9.667, 8.578]]}}, "structure_relaxed_by_dft": {"cubic_cell_side_angstrom": 10.737, "positions_angstrom": {"Al": [[1.434, 7.061, 7.784], [8.683, 1.468, 9.365], [1.999, 7.063, 2.023], [9.346, 8.223, 2.088], [8.668, 8.779, 5.793], [4.421, 10.297, 7.089], [3.609, 6.497, 10.004], [8.73, 1.471, 6.126], [2.787, 9.36, 9.364], [1.955, 10.379, 2.465], [9.011, 4.774, 10.133], [4.865, 5.331, 4.784], [3.326, 3.599, 6.197], [6.859, 6.582, 9.808], [0.194, 1.659, 0.951], [0.973, 4.818, 0.018], [0.713, 7.441, 4.546], [2.672, 2.384, 1.0], [10.132, 5.608, 2.534], [8.93, 7.597, 8.352]], "O": [[5.109, 3.698, 5.67], [2.462, 7.461, 3.939], [8.404, 6.035, 9.019], [1.278, 6.773, 0.251], [10.31, 1.665, 2.552], [2.641, 8.854, 1.873], [1.118, 3.184, 0.66], [3.69, 6.908, 1.057], [4.128, 9.256, 10.469], [4.809, 0.803, 5.761], [10.072, 5.238, 0.746], [0.802, 2.907, 6.931], [2.726, 7.56, 8.847], [1.283, 5.404, 7.393], [9.755, 8.235, 0.408], [5.956, 5.984, 3.618], [9.809, 2.374, 5.038], [10.406, 8.76, 5.13], [2.681, 2.166, 5.573], [6.361, 0.503, 1.74], [8.094, 9.365, 2.421], [8.963, 10.604, 5.177], [3.927, 9.275, 5.521], [9.17, 1.601, 7.738], [1.275, 9.368, 10.228], [5.916, 10.06, 3.961], [7.413, 0.247, 9.415], [3.56, 3.694, 7.871], [7.244, 5.275, 0.27], [10.718, 7.603, 8.777], [1.079, 3.268, 4.102], [5.216, 6.548, 9.487], [3.154, 4.718, 4.619], [0.79, 0.586, 5.305], [5.431, 3.849, 9.684], [1.814, 0.87, 1.273], [2.847, 4.861, 10.08], [8.46, 9.244, 7.526], [9.904, 1.16, 10.484], [7.518, 7.981, 4.745], [5.52, 8.697, 1.868], [3.226, 3.267, 2.385], [9.421, 4.166, 3.067], [8.037, 3.177, 10.007], [7.91, 2.099, 3.236], [3.302, 0.096, 3.471], [8.543, 6.691, 2.721], [3.039, 10.349, 8.016], [7.445, 8.243, 9.421], [6.24, 3.051, 1.344], [9.546, 4.539, 6.909], [7.101, 1.98, 5.935], [0.2, 7.384, 2.696], [7.957, 5.419, 5.03], [4.354, 6.683, 5.791], [5.875, 9.664, 7.675], [3.504, 2.291, 10.246], [5.454, 2.067, 3.686], [1.816, 7.745, 6.201], [9.16, 7.116, 6.642], [1.531, 5.315, 2.491], [0.361, 9.977, 3.104], [10.548, 5.961, 4.79], [10.646, 4.318, 9.267]], "Si": [[9.32, 5.695, 5.834], [3.245, 7.738, 5.375], [4.461, 10.502, 4.462], [2.255, 4.085, 3.358], [9.435, 2.645, 3.437], [5.715, 2.208, 5.278], [0.215, 4.212, 7.648], [6.569, 9.803, 2.471], [4.102, 8.519, 1.132], [1.034, 2.227, 5.426], [0.39, 8.057, 10.356], [6.535, 1.94, 2.461], [7.43, 6.562, 3.968], [3.832, 3.615, 9.427], [6.65, 3.775, 10.716], [10.504, 10.33, 4.574], [7.195, 9.665, 8.576]]}}, "run_times": ["melt and quench on the learned potential PET-MAD-S 1.6 (with VASP's single points, to correct its pressure), 6 runs (98 to 101 atoms): 2,714 to 7,546 s each on 4 vCPUs (AMD EPYC, Intel Xeon).", "r²SCAN+rVV10 relaxation in VASP, 6 runs (98 to 101 atoms): 190 to 338 s each on 16 vCPUs (AMD EPYC, Intel Xeon).", "r²SCAN response to a field in VASP, 4 runs (98 to 101 atoms): 876 to 1,297 s each on 16 vCPUs (AMD EPYC).", "r²SCAN+rVV10 force constants in VASP, 4 runs (98 to 101 atoms): 350 to 578 s each on 16 vCPUs (AMD EPYC, Intel Xeon).", "r²SCAN+rVV10 elastic constants in VASP, 5 runs (98 to 101 atoms): 525 to 817 s each on 16 vCPUs (AMD EPYC, Intel Xeon).", "HSE06 levels in VASP, 4 runs (98 to 101 atoms): 114 to 176 s each on 16 vCPUs (AMD EPYC).", "r²SCAN optical spectrum in VASP, 4 runs (98 to 101 atoms): 331 to 542 s each on 16 vCPUs (AMD EPYC, Intel Xeon).", "r²SCAN+rVV10 elastic constants in VASP, with no result: 901 s on 16 vCPUs (AMD EPYC)."]}